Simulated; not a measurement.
{"formula": "Dy3AgGeS7", "space_group": "P6_3", "property": "point defect", "of": {"defect": "Zr on Dy's site"}, "method": {"name": "HSE06 supercell at one k-point, with the atoms held where r²SCAN left them after a search in PBEsol, and corrected for its size", "program": "VASP 6.6.1, with our DFT code for the band gap and the permittivities, and pydefect 0.10.1 for the correction"}, "notes": ["Charges from +1 to −3 were calculated, in a supercell of 48 atoms whose images lie 10.0 Å apart. There, at one mean-value k-point, away from Γ, VASP relaxed 19 defect structures with PBEsol, and then, with r²SCAN, the best at each charge that the defect held. A relaxation stops, often at its first step in the second functional, once it is predicted to gain under 4 meV more in the first or 8 meV in the second, and that gain is counted. One that runs out of steps may have up to 50 meV left. The size correction (after Kumagai and Oba) uses a static permittivity of 15.8 to 16.3 by axis.", "Where Zr has a partly filled d or f shell, its levels are less sure, since its structures and spins come from semilocal functionals, and a hybrid too can misplace such a shell.", "Only the nearest neighbours are listed, so longer bonds may be left out.", "The remaining notes are on the crystal's structure and ground state.", "Dy is calculated as trivalent, with its 4f electrons held in the core, so their moment and levels are left out. Its PAW file is pslibrary's, regenerated with an added f projector that was set by agreement with VASP.", "r²SCAN puts Cu's and Ag's filled d levels too high, so such a compound's gap is typically 0.6 to 1.1 eV too narrow, and can close."], "caution": "Some of these results are doubtful; see the notes after them.", "values": {"host_band_gap_eV": 2.92, "stable_charges": null, "transition_levels": [{"charges": "+1/0", "above_valence_band_eV": 2.02, "below_conduction_band_eV": 0.91}, {"charges": "0/-3", "above_valence_band_eV": null, "below_conduction_band_eV": null}]}, "structure": {"cell": {"a": 9.981, "c": 5.774}, "sites": [["Ag", "2a", 0, 0, 0], ["Dy", "6c", 0.1332, 0.361, 0.3978], ["Ge", "2b", "1/3", "2/3", 0.813], ["S", "2b", "1/3", "2/3", 0.1919], ["S", "6c", 0.107, 0.275, 0.9366], ["S", "6c", 0.1016, 0.5807, 0.6514]], "relaxed_in": "r²SCAN", "starting_structure": "a guess, made by putting other elements into another crystal's structure, and relaxing or resizing it with learned potentials"}, "ground_state": {"method": "r²SCAN", "program": "our DFT code", "energy_above_hull_meV_per_atom": 10, "magnetic_order_without_4f_moments": "none"}, "notes_on_the_results": {"notes": ["VASP then ran HSE06 on five of the defect's structures and on the perfect cell, with the atoms held. Those are the states that were stable in r²SCAN or might become so, with any other spin that lay lowest in PBEsol but that neither of the two could hold, and the hybrid hasn't tested any other charge. The valence-band top is the perfect cell's highest level, moved by r²SCAN's step from its k-point to the true top, and the gap of 2.9 eV is HSE06's by our DFT code. The 4f electrons of Dy are held in the core, so any band edge, level or trapping that they would bring is left out.", "The study in r²SCAN has these doubts. The closed shell at a charge of −1 came out unstable beside a stable open one, from whose structure it wasn't started. So a lower form or spin of it may have been missed, and its energy and levels aren't settled. The hybrid ran only on its structures, so a level beside a charge of −1 isn't settled here either.", "As the Fermi level rises through the gap, the defect's charge seems to go from +1 to 0, then −3. (+1/0) lies 2.02 eV above the valence-band top and 0.91 eV below the conduction-band bottom. (0/−3) isn't settled, and came out 2.43 eV above the valence-band top and 0.49 eV below the conduction-band bottom. It takes more than one electron at once (negative U), and there the charge −1 lies 0.28 eV higher and −2 lies 0.50 eV higher.", "Counting from the valence-band top, the study from r²SCAN's energies, in the same gap, has (+1/0) at 2.07 eV; (0/−3) at 2.41 eV. Not all of that study's levels are settled.", "At a charge of +1, it has 8 S at 2.55 to 3.14 Å and 1 Ag at 3.16 Å, where Dy had 8 S at 2.77 to 3.20 Å and 1 Ag at 3.21 Å. At a charge of 0, with one unpaired electron and 84% of the atoms' spin on one Zr, it has 8 S at 2.67 to 3.24 Å and 1 Ag at 3.26 Å, where Dy had 8 S at 2.77 to 3.20 Å and 1 Ag at 3.21 Å. At a charge of −3, it has 6 S at 2.40 to 2.76 Å, where Dy had 8 S at 2.77 to 3.20 Å and 1 Ag at 3.21 Å (of which 1 Ag is now 3.46 Å away and 2 S are now 3.37 to 3.82 Å away), and lies 0.5 Å off the site, and one S atom has moved 0.7 Å off its site.", "HSE06 often makes so wide a gap too narrow, by a few tenths of an eV or, in the widest, by over 2 eV, so levels may lie further from one edge or both than is given, and one just inside the true gap may be missed."], "on_the_method": {"known_error": "Twenty donors' levels were 0.13 eV from measured ones on average, but the eight deeper than 0.1 eV were 0.3 off and the worst 1.2."}}, "run_times": {"this_property": ["Our DFT code, r²SCAN single point (24 atoms, 36 k-points): 14 s on 4 vCPUs (AMD EPYC).", "Our DFT code, HSE06 single point with band energies (24 atoms, 36 k-points, bands at 4 k-points): 11 min on 16 vCPUs (Intel Xeon).", "Our DFT code, r²SCAN single point with band energies (24 atoms, 45 k-points, bands at 4 k-points): 22 s on 4 vCPUs (AMD EPYC).", "Our DFT code, r²SCAN DFPT Γ-point phonons, permittivity and Born charges with their ground state (24 atoms, 45 k-points, 288-point k-mesh for the field's response in a reduced basis): 26 min on 16 vCPUs (Intel Xeon).", "pydefect, finite-size charge corrections, 24 runs: 2 to 3 s each on 4 vCPUs, summing to 57 s.", "Its runs, timed or not, include those on the perfect crystal, and the semilocal search for the defect's structures."]}}